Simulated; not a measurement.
{"formula": "TlCrCl3", "space_group": "Pnma", "property": "band gap", "method": {"name": "HSE06, without phonons or spin–orbit coupling, but for the values that name the coupling", "program": "dft", "known_error": "In our tests on 44 magnetic insulators of 3d metals, HSE06 missed the measured gap, mostly an edge of absorption, by 0.7 eV on average, and was usually too wide."}, "notes": ["Excitations within a partly filled d shell can absorb light far below this gap.", "That is with the moments along c, and is only an estimate, since a magnet's band edges may be other states in the two methods.", "Coordinates of k are in the reciprocal axes of the conventional cell.", "The remaining notes are on the crystal's structure and ground state.", "r²SCAN+U+rVV10 can choose the wrong magnetic order, or give one to a crystal that really has none."], "values": {"band_gap_eV": 2.67, "gap_type": "indirect, but nearly direct", "valence_top_at": "zone-boundary point k = (0.5, 0, 0.5)", "conduction_bottom_at": "zone-boundary point k = (0, 0, 0.5)", "least_direct_gap_eV": 2.69, "least_direct_gap_at": "zone-boundary point k = (0, 0, 0.5)", "band_gap_with_spin_orbit_eV": 2.65, "sizes_of_the_largest_moments_within_atomic_spheres_μB": {"Cr": 3.43}}, "structure": {"cell": {"a": 8.75, "b": 3.901, "c": 14.256}, "sites": [["Tl", "4c", 0.0604, 0.25, 0.1708], ["Cr", "4c", 0.3413, 0.25, 0.9494], ["Cl", "4c", 0.2282, 0.25, 0.7994], ["Cl", "4c", 0.3247, 0.25, 0.5035], ["Cl", "4c", 0.468, 0.25, 0.0991]], "relaxed_in": "r²SCAN+U+rVV10 (U = 1 eV on Cr)", "starting_structure": "a guess, made by putting other elements into another crystal's structure, and relaxing or resizing it with learned potentials"}, "ground_state": {"method": "r²SCAN+U+rVV10", "program": "dft", "energy_above_hull_meV_per_atom": 12, "band_gap_eV": 1.17, "band_gap_with_spin_orbit_eV": 1.15, "magnetic_order": "antiferromagnetic"}, "notes_on_the_results": {"notes": ["The gap with spin–orbit coupling is HSE06's, less the 0.02 eV that the coupling takes from the gap in r²SCAN+U+rVV10 on this structure.", "The remaining notes are on the crystal's structure and ground state.", "The crystal lies 12 meV per atom above another structure of this formula, one from our own calculations in space group P2_1/c."]}, "run_times": {"this_property": ["HSE06 single point with band energies (20 atoms, 24 k-points, bands at 5 k-points, spin-polarised): 1.9 min on 32 vCPUs (Intel Xeon)."]}}